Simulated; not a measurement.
{"formula": "C9H9N3O4", "space_group": "P-1", "property": "band gap", "method": {"name": "HSE06, without phonons or spin–orbit coupling, but for the values that name the coupling", "program": "dft", "known_error": "In our tests on crystals of molecules or rare-gas atoms, HSE06's gap was 2 to 4.6 eV narrower than our G₀W₀'s and 3.8 narrower than one measured band gap, though 0.3 above one edge of absorption."}, "notes": ["Coordinates of k are in the reciprocal axes of the conventional cell."], "values": {"band_gap_eV": 5.01, "gap_type": "indirect", "valence_top_at": "zone-boundary point k = (0.5, 0, −0.5)", "conduction_bottom_at": "zone-boundary point k = (0, 0, 0.5)", "least_direct_gap_eV": 5.1, "least_direct_gap_at": "zone-boundary point k = (0, 0.5, 0.5)", "band_gap_with_spin_orbit_eV": 5.01}, "structure": {"cell": {"a": 6.756, "b": 7.734, "c": 10.129, "alpha": 76.08, "beta": 91.07, "gamma": 68.38}, "sites": [["C", "2i", 0.0032, 0.2459, 0.2722], ["C", "2i", 0.1164, 0.615, 0.6528], ["C", "2i", 0.1195, 0.1994, 0.0618], ["C", "2i", 0.161, 0.6595, 0.5173], ["C", "2i", 0.2646, 0.4819, 0.4918], ["C", "2i", 0.3189, 0.0411, 0.7629], ["C", "2i", 0.3446, 0.4315, 0.3672], ["C", "2i", 0.3688, 0.1365, 0.6337], ["C", "2i", 0.3846, 0.5517, 0.1382], ["H", "2i", 0.0604, 0.0849, 0.0686], ["H", "2i", 0.0945, 0.2886, 0.9574], ["H", "2i", 0.1243, 0.8001, 0.4478], ["H", "2i", 0.2889, 0.1389, 0.1009], ["H", "2i", 0.3068, 0.0962, 0.5505], ["H", "2i", 0.2783, 0.4936, 0.0992], ["H", "2i", 0.3644, 0.6913, 0.0715], ["H", "2i", 0.4502, 0.5506, 0.8495], ["H", "2i", 0.4565, 0.9144, 0.3644], ["O", "2i", -0.0013, 0.3279, 0.1404], ["O", "2i", 0.0974, 0.0748, 0.328], ["O", "2i", 0.3254, 0.5874, 0.2688], ["O", "2i", 0.4167, 0.2675, 0.3555], ["N", "2i", 0.1876, 0.4233, 0.7081], ["N", "2i", 0.2751, 0.3458, 0.6097], ["N", "2i", 0.2886, 0.9538, 0.8641]], "relaxed_in": "r²SCAN+rVV10", "starting_structure": "a measured one from the Crystallography Open Database"}, "ground_state": {"method": "r²SCAN+rVV10", "program": "dft", "energy_above_hull_meV_per_atom": 303, "band_gap_eV": 4.1, "magnetic_order": "none"}, "notes_on_the_results": {"notes": ["Spin–orbit coupling doesn't change the gap in r²SCAN on this structure, and so is taken not to change HSE06's.", "The remaining notes are on the crystal's structure and ground state.", "Its volume ends 9% smaller and its cell's c ends 9% shorter than in the measured structure from which it began. The calculation leaves out thermal and zero-point expansion."]}, "run_times": {"this_property": ["HSE06 single point with band energies (50 atoms, 18 k-points, bands at 7 k-points): 30 s on 16 vCPUs (AMD EPYC).", "r²SCAN single point, 2 runs (50 atoms): 7 s (24 k-points) and 12 s (90 k-points) on 16 vCPUs (AMD EPYC).", "r²SCAN single point with band energies, 2 runs (50 atoms, 24 k-points): 11 s (bands at 51 k-points) and 18 s (bands at 93 k-points) on 16 vCPUs (AMD EPYC).", "r²SCAN+SOC single point with band energies (50 atoms, 24 k-points, with a search for the band edges over many further k-points): 20 s on 16 vCPUs (AMD EPYC).", "Together these used 26 vCPU-minutes.", "Of these, the runs added for a study of the band edges with spin–orbit coupling (methods run: r²SCAN, r²SCAN+SOC) used 18 vCPU-minutes.", "A calculation may also rest on runs that weren't added for it."]}}